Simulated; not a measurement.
{"formula": "Y4As2PS", "space_group": "P2/m", "property": "Bader charges", "method": {"name": "r²SCAN, with Bader's analysis of the density", "program": "our DFT code", "known_error": "In our tests on over 100 crystals, our DFT code's and VASP's mean charges of an element differed by 0.01 e in the median, and by about 0.3 e at most, in perchlorates, where our DFT code's match a calculation with all the electrons."}, "notes": ["A Bader charge is not an oxidation state: in a salt it's usually smaller, and in an alloy it also counts how the atoms share the space.", "Our own script averages the atoms' charges, and gives any maximum of the density on a bond between two like atoms of a non-metal or metalloid to those atoms.", "Electrons between the atoms, as in an electride, count as an atom's unless the density has a maximum there."], "structure": {"cell": {"a": 6.992, "b": 4.048, "c": 7.001, "beta": 109.45}, "sites": [["Y", "2m", 0.2542, 0, 0.7546], ["Y", "2n", 0.2513, 0.5, 0.2466], ["As", "1a", 0, 0, 0], ["As", "1f", 0, 0.5, 0.5], ["P", "1e", 0.5, 0.5, 0], ["S", "1g", 0.5, 0, 0.5]], "relaxed_in": "r²SCAN", "starting_structure": "a calculated one from the Alexandria database"}, "values": {"mean_charges_e": {"Y": 1.82, "As": -1.88, "P": -1.96, "S": -1.57}, "mean_basin_volumes_Å3": {"Y": 15.4, "As": 32.6, "P": 31.3, "S": 28.8}}, "ground_state": {"method": "r²SCAN", "program": "our DFT code", "energy_above_hull_meV_per_atom": 10, "magnetic_order": "none"}, "run_times": {"this_property": ["Our DFT code, r²SCAN single point with Bader charges (8 atoms, 432 k-points): 11 s on 16 vCPUs (AMD EPYC)."]}}